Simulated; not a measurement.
{"formula": "Y8Ag2Zn", "space_group": "C2/m", "property": "magnetic ordering temperature, exchange couplings and magnons", "method": {"name": "r²SCAN linear response, with a classical Monte Carlo", "program": "The DFT code and UppASD 6.0.2"}, "notes": ["The spins are turned slightly, with all the electrons free to relax, and the energy is mapped on E = −Σ J e·e over pairs of unit vectors, so a positive J favours parallel spins.", "The response is on a k-mesh of 315 points, with 122 empty bands and a smearing of 0.1 eV.", "The model leaves out anisotropy, which can hold a collinear order against a small gain.", "The Curie–Weiss temperature is much rougher than an ordering temperature, and can have the wrong sign where couplings compete.", "A coupling's neighbours are the number of such pairs that an atom of its first site has, on average.", "An element's sites are numbered as they come in the structure."], "caution": "Some of these results are doubtful; see the notes after them.", "values": {"curie_temperature_K": null, "mean_field_temperature_K": null, "curie_weiss_temperature_K": 59, "model_keeps_the_order": false, "magnon_bandwidth_meV": null, "mean_spins_with_what_they_induce_μB": {"Y1": 0.34}, "chief_couplings": [{"pair": "Y1–Y1", "distance_Å": 3.53, "neighbours": 1, "J_meV": 11.3}, {"pair": "Y1–Y1", "distance_Å": 5.23, "neighbours": 2, "J_meV": 0.9}, {"pair": "Y1–Y1", "distance_Å": 6.07, "neighbours": 2, "J_meV": 0.39}, {"pair": "Y1–Y1", "distance_Å": 6.31, "neighbours": 2, "J_meV": 1.6}, {"pair": "Y1–Y1", "distance_Å": 6.9, "neighbours": 2, "J_meV": -0.44}, {"pair": "Y1–Y1", "distance_Å": 9.29, "neighbours": 4, "J_meV": -0.3}, {"pair": "Y1–Y1", "distance_Å": 12.67, "neighbours": 2, "J_meV": -0.8}]}, "structure": {"cell": {"a": 17.827, "b": 5.231, "c": 6.903, "beta": 107.31}, "sites": [["Y", "4i", 0.092, 0, 0.4534], ["Y", "4i", 0.1673, 0, 0.9776], ["Y", "4i", 0.3026, 0, 0.6851], ["Y", "4i", 0.4702, 0, 0.2144], ["Ag", "4i", 0.317, 0, 0.2809], ["Zn", "2a", 0, 0, 0]], "relaxed_in": "r²SCAN", "starting_structure": "a calculated one from the Alexandria database"}, "ground_state": {"method": "r²SCAN", "program": "dft", "energy_above_hull_meV_per_atom": 27, "magnetic_order": "ferromagnetic", "kind_of_order_is_decided_in_this_method": false}, "notes_on_the_results": {"notes": ["No d or f shell in it has a moment of over 0.25 μB, so the model takes the atoms with the largest moments for its spins. Such moments needn't act as rigid spins, so its temperatures may be far off.", "In this calculation it is a metal.", "All of one atom's couplings add up to: Y1 +15.3 meV. The model fades them out between 7 and 14 Å, and each sum is of the faded ones, though the chief couplings are given whole.", "Cooled in UppASD, the model ends in another collinear order, 1.6 meV per spin below this order. That gain is 17.2% of the cooled state's energy. In that state the Y1–Y1 pairs at 6.07 Å that are parallel in this order have a mean cosine of −1.00, and the Y1–Y1 pairs at 9.29 Å that are parallel in this order have a mean cosine of −1.00.", "In a classical Monte Carlo (UppASD) the cooled state orders at 32 K, against 71 K in mean field. Since that state isn't the collinear order that was calculated, neither of its temperatures is given as a value. Couplings from small turns may not hold so far from the calculated order, so they suggest only that turning some spins would lower it. Moments this small change their size as they turn, which the model leaves out, so the temperatures may be wrong by a factor of two or more.", "The remaining notes are on the crystal's structure and ground state.", "The magnetic order is undecided, since a rougher run with opposed spins, which are slight within the atomic spheres, ended near or below parallel spins and wasn't followed up. DFT often gives a metal weak moments that the real one lacks, so this one's may not be real."]}, "run_times": {"this_property": ["r²SCAN single point (11 atoms, 48 k-points, spin-polarised, light settings): 20 s on 4 vCPUs (AMD EPYC).", "r²SCAN single point with exchange couplings (11 atoms, 315 k-points, spin-polarised): 25 min on 16 vCPUs (AMD EPYC).", "UppASD, classical Heisenberg Monte Carlo temperature scan with the model's ground state (2 spins and 70 couplings per cell, supercells of some thousands of spins): 31 s on 16 vCPUs (AMD EPYC).", "Together these used 6.7 vCPU-hours."]}}